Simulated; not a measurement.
{"formula": "KLiCoO3", "space_group": "Cmcm", "property": "magnetic ground state among collinear orders", "method": {"name": "r²SCAN+U (U = 2.3 eV on Co)", "program": "dft", "known_error": "On oxides and halides with a U in our tests, it told rightly whether a magnet has a net moment or is an antiferromagnet in 158 of 184, missed measured ordered moments by 0.3 μB on average, and gave an order to 10 of 11 that really have none. Its competing phases and elements may have used any of our builds. Put on one zero, their energies agreed within 0.13 meV per atom in nine of ten, but about one magnetic run in fifty ended in another state."}, "notes": ["The moments are spins alone, and a site's is that within a sphere whose radius is about 0.4 of its atom's shortest bond.", "A label such as O1 counts that element's sites, in the structure's order.", "In our tests on oxides, the gap in r²SCAN with a U missed measured ones by 0.5 eV on average, and was about as often too wide as too narrow."], "caution": "Some of these results are doubtful; see the notes after them.", "values": {"magnetic_order": "antiferromagnetic", "kind_of_order_is_decided_in_this_method": true, "net_moment_μB_per_formula_unit": 0.0, "site_moments_μB": {"Co": [2.09, -2.09], "O1": [0.49, -0.49]}, "list_of_orders": [{"order": "the ground state's order (spins opposed in all of the Co–Co pairs at 2.84 Å, none at 5.37 Å, all at 5.45 Å and none at 5.66 Å)", "energy_meV_per_magnetic_atom": -43}, {"order": "spins opposed in all of the Co–Co pairs at 2.84 Å, all at 5.37 Å, half at 5.45 Å and half at 5.66 Å", "energy_meV_per_magnetic_atom": -40}, {"order": "spins opposed in all of the Co–Co pairs at 2.84 Å, none at 5.37 Å, none at 5.45 Å and all at 5.66 Å", "energy_meV_per_magnetic_atom": -35}, {"order": "spins opposed in half of the Co–Co pairs at 2.84 Å, all at 5.37 Å, half at 5.45 Å and half at 5.66 Å", "energy_meV_per_magnetic_atom": -23}, {"order": "parallel spins", "energy_meV_per_magnetic_atom": 0}]}, "structure": {"cell": {"a": 5.369, "b": 9.958, "c": 5.286}, "sites": [["K", "4c", 0, 0.2344, 0.25], ["Li", "4c", 0, 0.9254, 0.25], ["Co", "4c", 0, 0.5525, 0.25], ["O", "4c", 0, 0.7294, 0.25], ["O", "8e", 0.2715, 0, 0]], "relaxed_in": "r²SCAN+U (U = 2.3 eV on Co)", "starting_structure": "a calculated one from the Alexandria database"}, "ground_state": {"method": "r²SCAN+U", "program": "dft", "energy_above_hull_meV_per_atom": 66}, "notes_on_the_results": {"notes": ["By their coarse meshes of k-points, the list's energies can be several meV off.", "Spins are opposed in all of the Co–Co pairs at 2.84 Å. The spins form alternating (001) layers, 2.6 Å apart.", "This is the lowest state found from ten collinear starts. The list's distances and energies, per Co, are from rougher runs with fewer k-points, on the structure relaxed from parallel spins. With the two compared states relaxed and with the full k-points, this state lies 43 meV per Co below parallel spins. The list leaves out further states, from −22 up. In the list, the state at 0 is a metal.", "The electrons with a U may settle in several states, and this is the lowest that a search found in this cell. A run that starts from free atoms' orbitals, with high parallel spins, ends instead in another insulating state with moments of 3.0 μB. That lies 54 meV per atom above the lowest state that a search of the orbitals finds, with both on a starting guess that a learned potential had relaxed and DFT hadn't."]}}